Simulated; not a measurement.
{"formula": "Co4Nb2O9", "space_group": "C2/c", "property": "the electronic and static permittivities, Born charges and optical vibrations at Γ", "method": {"name": "the dielectric response, starting from the crystal as relaxed in revPBE+D3", "program": "Our DFT code and perhaps", "as_run": ["Our DFT code calculated the response to a field by perturbation theory in revPBE+D3, for the relaxed crystal, in its magnetic order."], "in_general": "Perturbation theory gives the electronic permittivity and, except in most magnets, the Born charges. Where it can't take the ground state's functional, another stands in. Harmonic vibrations give the ions' part. Against measurements, r²SCAN's electronic permittivity was typically 5% off (HSE06's 2%), at worst 31% high or 66% low, and the top frequency 3%. Across 120 crystals, r²SCAN's static permittivity was typically 4% off below 20, and 21% above. Our DFT code gives the electrons' response and force constants. A repeat uses VASP. Our own scripts take slopes where runs give only forces or Berry phases, impose symmetry and sum rules, find the modes, and apply Gonze and Lee's formulas.", "caveats": ["In our tests r²SCAN's ε∞ was 7% above measurement in GaAs, but 29% in Cu₂O, whose band edge has d states."]}, "caution": "Some of these results are doubtful; see the notes after them.", "values": {"electronic_permittivity": null, "static_permittivity": null, "refractive_index": null, "birefringence": null, "lowest_optical_vibration_at_Γ_in_cm⁻¹": null, "highest_vibration_at_Γ_without_the_longitudinal_shift_in_cm⁻¹": null, "highest_vibration_at_Γ_with_the_longitudinal_shift_in_cm⁻¹": null}, "structure": {"cell": {"a": 8.935, "b": 5.066, "c": 14.318, "beta": 92.51}, "sites": [["Co", "8f", 0.1696, 0.0038, 0.3126], ["Co", "8f", 0.1711, 0.0083, 0.5127], ["Nb", "8f", 0.0126, 0.4956, 0.6445], ["O", "4e", 0, 0.2026, 0.25], ["O", "8f", 0.0059, 0.1695, 0.9182], ["O", "8f", 0.1482, 0.3467, 0.7521], ["O", "8f", 0.1604, 0.3164, 0.4119], ["O", "8f", 0.172, 0.3422, 0.0832]], "relaxed_in": "revPBE+D3", "starting_structure": "a measured one from the Crystallography Open Database"}, "notes_on_the_results": {"notes": ["Our DFT code calculated the response to a field by perturbation theory in revPBE+D3, for the relaxed crystal, in its magnetic order.", "This tool's values are printed only as calculated, and are too unsure to count as results. In revPBE+D3 the least direct gap is only 0.12 eV, under our limit of 0.3 eV, below which the response to a field may not be converged. The response to a field didn't converge with the k-points of our usual mesh, and a run on a finer one gave no result. Our DFT code puts the error of ε∞ at 1.2.", "Electronic permittivity ε∞, with the ions held: 33.35 along b, and from 13.39 to 21.49 in the plane of a and c, with a mean of 22.74. Well below the gap and above the vibrations, the mean gives a refractive index of 4.769, and the birefringence is 2.117. In revPBE+D3, whose gaps are usually too narrow, the least direct gap is only 0.12 eV, so the index and the figures that follow from it may be too large. In our tests r²SCAN's ε∞ was 7% above measurement in GaAs, but 29% in Cu₂O, whose band edge has d states.", "Born charges in e, as means over directions, with their range over an element's sites: Co +2.49 to +2.76, Nb +5.98, O −2.80 to −2.11.", "The run for the vibrations at Γ was stopped at our time limit, so neither they nor the static permittivity are given."], "on_the_method": {"caveats": ["This tool's values are printed only as calculated, and are too unsure to count as results.", "In revPBE+D3, whose gaps are usually too narrow, the least direct gap is only 0.12 eV, so the index and the figures that follow from it may be too large.", "D3's coefficients change steeply with this crystal's size, which may have given it a false cell, energy, modulus or magnetic order."]}}, "run_times": {"this_calculation": ["Our DFT code, revPBE+D3 DFPT Γ-point phonons, permittivity and Born charges with their ground state, unfinished (60 atoms, 60 k-points, spin-polarised): 20 h on 32 vCPUs (Intel Xeon).", "Our DFT code, revPBE+D3 DFPT permittivity and Born charges with their ground state (60 atoms, 60 k-points, 240-point k-mesh for the field's response in a reduced basis, spin-polarised): 31 min on 32 vCPUs (AMD EPYC).", "Our DFT code, revPBE+D3 DFPT permittivity and Born charges with their ground state, out of memory (60 atoms, 240 k-points, spin-polarised): 29 s on 32 vCPUs (AMD EPYC).", "Together these used 657 vCPU-hours."]}}